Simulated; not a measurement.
{"step": "Rh(acac)(CO)2* + O* → Rh(CH3C(O)CHC(CH2)O)(CO)2* + OH*", "abbreviations": {"acac": "acetylacetonate, C5H7O2"}, "face": "Rh(211)", "about": "Part of a network of reactions for the thermal atomic layer deposition of Rh on itself. The slab was cut from the crystal at rev-vdW-DF2's lattice (a = 3.811 Å), and is 8.4 Å thick, with its lowest 50% of atoms held. It has (111) terraces three atoms wide, between (100) steps. In rev-vdW-DF2's tests of this slab with Cl, CO and an adatom, a finer k-mesh than the energies' moved an energy of adsorption by up to 0.02 eV (1.3%), a wider cell (where the site was the same) by 0.006 eV (0.4%), and more held layers by 0.03 eV (1.7%), where the percentages are of those energies' mean size. The clean slab has no moment in rev-vdW-DF2, but r²SCAN+rVV10 has a magnetic state that is 2 meV an atom lower, which isn't used.", "method": "Plane-wave PAW DFT in our DFT code. rev-vdW-DF2 made the structures and vibrations, from starts that learned potentials proposed, and r²SCAN+rVV10, optB88-vdW and RPBE are single points on those structures. optB88-vdW is close kin to rev-vdW-DF2, so their agreement shows little, and RPBE has no dispersion, so it binds large fragments too weakly. A star marks what is adsorbed. Each fragment is alone in its cell on a clean face, where a film that grows is crowded and rough. Energies are electronic, with no zero-point energy unless they say so. The slab is Rh120, with its lowest 60 atoms held, in a cell of 1.78 nm² by 25 Å, with a dipole correction. Its k-mesh is 2×2 shifted for structures and 2×2 shifted for energies, which are extrapolated from a Gaussian smearing of 0.2 eV. Each energy had a search for lower electronic states. rev-vdW-DF2's also tested for a magnet, and the other methods have spin only where it found one. Wavenumbers are with the slab held still, so by the reduced mass the stretch of a bond to one of its atoms is too low, by up to about half where that atom is much the lighter. Reactants and products are each at their lowest found, and apart, from runs that aren't among those timed here. For a metal complex that any cycle doses, a whole silane, H2, O2, O3 and N2O, that is only among the forms in which it lands from the gas. Atoms count as bonded within 1.22 times the sum of their covalent radii plus 0.1 Å, and hollows of different stacking aren't told apart.", "search": "The learned potential PET-MAD began 18 scans and 40 guesses with the bonds half made, and refined the lowest, which it also tried at 24 other places. Another learned potential climbed from 32 copies of the lowest tops. DFT tried 4 of the lowest paths, and a lower one may exist. Moves between sites and conformers are taken to be faster than the step. One calculator jumped between all these structures, which is the likely cause of any warning on its trajectory's energy.", "known_errors": ["Against 15 barriers of small molecules on Ru, Rh, Ir and NiAl, derived from measurements (three are those of functionals that match molecular beams, one of them RPBE), the mean absolute error was 0.41 eV (46% of the mean size) in rev-vdW-DF2, 0.50 (55%) in r²SCAN+rVV10, 0.35 (39%) in optB88-vdW and 0.16 (18%) in RPBE. On average rev-vdW-DF2 put the 7 from the gas 0.56 eV (77%) too low, the 5 splittings on the surface 0.29 eV (31%) too low and the 3 recombinations 0.28 eV (22%) too high. In rev-vdW-DF2, 29 differences between them of over 0.2 eV (0.87 on average) were 58% off, and 86% had the right sign. So rev-vdW-DF2 missed our pass mark (0.2 eV and 25%, with differences under 50% off and 85% right in sign). RPBE met it. Trends between faces are barely tested. No measured case had a halogen, a precursor or a large ligand, or was on Mo or a silicide.", "In all 26 whole reactions that were checked against tabulated enthalpies (of metal halides, carbonyls and RuO₄), all four methods put the way from the gaseous precursor to the film too far uphill, by a mean 1.6 to 1.9 eV a molecule (47% to 57% of the mean size). Their spread doesn't show this error, and how it's shared among the steps is unknown.", "A random 162 steps were searched again on PET-MAD alone, about three times as hard and from another seed. In rev-vdW-DF2 its top was over 0.1 eV lower (about 14% of a typical barrier) in 24, and that much higher in 11. Only 10 of the lower ones were converged saddles that lead to the products, and those were at most 0.5 eV lower.", "As a test of the program alone, VASP made r²SCAN+rVV10 single points on the same structures for 1099 steps of smaller fragments without spin. Its barriers differed from our DFT code's by a mean 0.004 eV (0.6% of their mean size), and by at most 0.03."], "outcome": "The top is a saddle that was converged on DFT's forces, with a negative curvature along its mode. DFT relaxations from its two sides gave the structures before and after it. Those could stop at 0.05 eV/Å, so either may be a shelf and no true minimum.", "top_above_the_reactants_eV": {"rev-vdW-DF2": 1.36, "r²SCAN+rVV10": 1.34, "optB88-vdW": 1.42, "RPBE": 1.6, "range": "0.26 eV, 18% of their mean size (0.08 eV without RPBE)"}, "reaction_energy_eV": {"rev-vdW-DF2": -0.39, "r²SCAN+rVV10": -0.54, "optB88-vdW": -0.31, "RPBE": -0.11, "range": "0.43 eV, 127% of their mean size (0.23 eV without RPBE)", "signs": "agree"}, "rates": {"about": "By transition-state theory, at kT/h over the highest in free energy of the top and the two sides, with no tunnelling, diffusion or count of equivalent paths. Where two fragments meet, a constant is per site, and is to be multiplied by both coverages. The adsorbate's atoms vibrate harmonically on a rigid slab, with imaginary modes and those under 50 cm⁻¹ raised to that, which understates the entropy of what is loosely bound.", "°C": [200, 300, 400], "forward": {"rev-vdW-DF2_zero_point_change_to_the_top_eV": -0.16, "rev-vdW-DF2_prefactor_over_the_top_at_300_°C_per_s": "1.3e+12", "log10_rate_constant_per_s": {"rev-vdW-DF2": [-0.7, 1.5, 3.1], "r²SCAN+rVV10": [-0.6, 1.7, 3.3], "optB88-vdW": [-1.4, 1.0, 2.7], "RPBE": [-3.3, -0.6, 1.3], "range": [2.7, 2.3, 2.0], "range_without_RPBE": [0.8, 0.7, 0.6]}}, "backward": {"rev-vdW-DF2_zero_point_change_to_the_top_eV": -0.15, "rev-vdW-DF2_prefactor_over_the_top_at_300_°C_per_s": "6.3e+12", "log10_rate_constant_per_s": {"rev-vdW-DF2": [-4.3, -1.3, 0.8], "r²SCAN+rVV10": [-5.7, -2.4, -0.1], "optB88-vdW": [-4.1, -1.1, 1.0], "RPBE": [-3.9, -0.9, 1.1], "range": [1.8, 1.5, 1.2], "range_without_RPBE": [1.6, 1.3, 1.1]}}}, "in_rev-vdW-DF2": {"apart": {"Rh(acac)(CO)2*": "Rh to 5 Rh; C to 1 Rh (×4); O to 1 Rh", "O*": "O to 2 Rh", "Rh(CH3C(O)CHC(CH2)O)(CO)2*": "Rh to 5 Rh; C to 1 Rh (×5); O to 1 Rh (×2)", "OH*": "O to 2 Rh"}, "along_the_path": {"before": {"eV_against_the_top_on_the_structures_mesh": -1.01, "parting_C2–H4_Å": 1.1, "forming_H4–O20_Å": 2.53, "bonded": "Rh to 5 Rh; C to 1 Rh (×4); O to 1 Rh; O to 3 Rh"}, "top": {"eV_against_the_top_on_the_structures_mesh": 0.0, "parting_C2–H4_Å": 1.5, "forming_H4–O20_Å": 1.16, "bonded": "Rh to 5 Rh; O to 1 Rh (×2); C to 1 Rh (×4); O to 3 Rh"}, "after": {"eV_against_the_top_on_the_structures_mesh": -0.13, "parting_C2–H4_Å": 2.49, "forming_H4–O20_Å": 0.99, "bonded": "Rh to 5 Rh; O to 1 Rh (×2); C to 1 Rh (×4); O to 3 Rh"}}, "at_the_top": {"bonds_to_the_slab_Å": {"Rh1–Rh(s)": [2.69, 2.72, 2.75, 2.77, 2.79], "O7–Rh(s)": [2.32], "C8–Rh(s)": [2.18], "C10–Rh(s)": [2.25], "O15–Rh(s)": [2.06], "C16–Rh(s)": [1.98], "C18–Rh(s)": [1.96], "O20–Rh(s)": [2.04, 2.15, 2.19]}, "own_bonds_Å": {"C2–C6": 1.4, "Rh1–O7": 2.16, "C6–O7": 1.32, "C6–C8": 1.48, "C8–C10": 1.45, "C10–C11": 1.52, "C10–O15": 1.32, "Rh1–C16": 2.02, "C16–O17": 1.18, "Rh1–C18": 2.0, "C18–O19": 1.18, "H4–O20": 1.16}, "bader_charge_e": -1.43, "bader_charges_e": {"Rh1": 0.37, "C2": -0.16, "C6": 0.65, "O7": -1.06, "C8": -0.12, "C10": 0.63, "C11": 0.02, "O15": -1.01, "C16": 0.84, "O17": -1.07, "C18": 0.82, "O19": -1.08, "O20": -0.93}, "work_function_eV": {"clean": 5.14, "with_it": 5.24}, "d_band_centre_of_the_bonded_atoms_when_clean_eV": -1.71, "largest_move_of_a_slab_atom_Å": 0.13, "wavenumbers_cm-1": "971i 34 54 58 72 87 100 113 143 153 169 176 184 195 199 224 243 279 322 326 343 350 369 372 380 400 401 414 497 518 548 610 623 665 811 869 902 913 975 987 1005 1123 1142 1179 1267 1279 1325 1345 1394 1414 1420 1498 1787 1818 2926 2996 3023 3027 3033 3114", "structure_Å": "Rh1 0.00 0.00 0.96; C2 2.71 -0.26 3.03; H3 3.45 -0.34 3.83; H4 3.31 -1.23 2.05; H5 1.74 -0.74 3.21; C6 2.72 0.91 2.25; O7 1.70 1.23 1.48; C8 3.97 1.69 2.13; H9 4.82 1.16 2.56; C10 4.19 3.13 2.09; C11 5.55 3.62 2.55; H12 5.50 3.84 3.63; H13 5.82 4.54 2.02; H14 6.34 2.87 2.38; O15 3.25 4.04 1.96; C16 -1.42 1.18 1.80; O17 -1.51 1.73 2.83; C18 -0.68 -1.73 1.68; O19 -0.40 -2.33 2.66; O20 3.82 -1.81 1.20; Rh(s) -0.19 1.38 -1.43; Rh(s) 0.35 -1.31 -1.43; Rh(s) 2.21 0.49 -0.66; Rh(s) -2.40 0.95 0.09; Rh(s) -1.82 -1.78 0.08; Rh(s) 4.20 2.21 0.03; Rh(s) 3.52 4.84 0.08; Rh(s) 2.76 -2.19 -0.64; Rh(s) 4.69 -0.43 -0.02; Rh(s) 5.16 -3.10 0.05"}}, "notes": ["Whatever has over nine atoms other than H is in a wider cell than the rest. Each energy is taken against its own cell's clean slab."], "run_times": ["a search for a fragment's poses with the learned potential PET-MAD (139 atoms): 3,002 s on 16 vCPUs (Intel Xeon).", "a search for a step's saddles with the learned potential PET-MAD (140 atoms): 1,211 s on 16 vCPUs (AMD EPYC).", "rev-vdW-DF2 search for a saddle and its ends in our DFT code, with the learned potential PET-MAD choosing the steps, 2 runs (140 atoms): 1,400 to 3,133 s each on 16 vCPUs (AMD EPYC, Intel Xeon).", "rev-vdW-DF2 relaxation of a slab in our DFT code (120 atoms): 124 s on 16 vCPUs (AMD EPYC).", "rev-vdW-DF2 single point on a slab in our DFT code, with a search for lower electronic states, 3 runs (120 to 140 atoms): 351 to 678 s each on 16 vCPUs (AMD EPYC, Intel Xeon).", "r²SCAN+rVV10 single point on a slab in our DFT code, with a search for lower electronic states, 2 runs (120 to 140 atoms): 295 to 370 s each on 16 vCPUs (AMD EPYC).", "optB88-vdW single point on a slab in our DFT code, with a search for lower electronic states, 2 runs (120 to 140 atoms): 85 to 120 s each on 16 vCPUs (AMD EPYC).", "RPBE single point on a slab in our DFT code, with a search for lower electronic states, 2 runs (120 to 140 atoms): 72 to 174 s each on 16 vCPUs (AMD EPYC, Intel Xeon).", "searches for saddles and their ends with a learned potential, and not DFT (140 atoms): 35 s on one shared H100.", "rev-vdW-DF2 force constants of an adsorbate by finite differences in our DFT code, 4 runs (140 atoms): 1,373 to 2,085 s each on 16 vCPUs (AMD EPYC)."]}